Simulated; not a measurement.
{"formula": "SrAgSbS3", "space_group": "P2_1/m", "property": "relaxed structure and formation energy", "method": {"name": "r²SCAN", "program": "dft", "known_error": "On compounds other than oxides and halides in our tests, it missed measured formation enthalpies by 0.06 eV per atom and volumes by 1.6% on average. Its competing phases and elements may have used any of our builds. Put on one zero, their energies agreed within 0.13 meV per atom in nine of ten, but about one magnetic run in fifty ended in another state."}, "notes": ["A learned potential took the relaxation's first steps, and DFT finished it. No distortion of lower symmetry was looked for, except any that an order of spins or orbitals brings, so the crystal may be unstable against one.", "The values with spin–orbit coupling rest on a further run, with no atom moved. All the others leave it out.", "The hull is built from a list of measured and predicted phases of these elements, in the same method. Most of those were relaxed by a learned potential and then loosely by DFT, which in a few left the potential's cell as it was.", "In our tests the cohesive energies of 22 transition metals missed by 0.4 eV per atom on average, and a compound carries its elements' errors in proportion.", "A label such as S1 counts that element's sites, in the structure's order.", "Our list of phases has no other structure of this formula, so none was compared.", "r²SCAN puts Cu's and Ag's filled d levels too high, so such a compound's gap is typically 0.6 to 1.1 eV too narrow, and can close."], "values": {"formation_energy_eV_per_atom": -0.913, "energy_above_hull_meV_per_atom": 99, "cohesive_energy_eV_per_atom": 3.59, "band_gap_eV": 0.99, "gap_is_direct": false, "least_direct_gap_eV": 1.05, "density_g_per_cm3": 4.72, "volume_Å3_per_atom": 24.25, "magnetic_order": "none", "formation_energy_with_spin_orbit_eV_per_atom": -0.907, "band_gap_with_spin_orbit_eV": 0.92, "least_direct_gap_with_spin_orbit_eV": 0.98, "dimensions_of_bonding": 3, "is_polar": false, "nearest_neighbours_Å": {"Sb–S": 2.56, "Ag–S": 2.6, "Sr–S": 2.98}, "neighbours": {"Ag": "4 S (2 at 2.60, 1 at 2.63 and 1 at 2.75 Å), 2 Ag at 2.83 Å and 2 Sb at 3.32 Å [AgS₄ tetrahedron, angles 94 to 116°]", "Sr": "7 S at 2.98 to 3.24 Å", "Sb": "6 S at 2.56 to 3.09 Å and 2 Ag at 3.32 Å [SbS₆ octahedron, uneven bonds, angles 85 to 97°]", "S1": "1 Ag at 2.63 Å, 2 Sb at 2.74 Å and 3 Sr (1 at 3.18 and 2 at 3.24 Å)", "S2": "3 Sb (1 at 2.56 and 2 at 2.85 Å) and 2 Sr at 3.08 Å", "S3": "3 Ag (2 at 2.60 and 1 at 2.75 Å), 2 Sr at 2.98 Å and 1 Sb at 3.09 Å"}, "shortest_distances_of_other_pairs_Å": {"Ag–Sr": 3.38, "Sb–Sb": 3.99}, "lowest_mixture_of_other_formulas": [{"formula": "Sr2Sb2S5", "space_group": "P2_1/c", "share_of_atoms": 0.5, "formation_energy_eV_per_atom": -1.305, "structure_is_by_analogy": true}, {"formula": "Ag3SbS3", "space_group": "P2_1/c", "share_of_atoms": 0.389, "formation_energy_eV_per_atom": -0.218, "structure_is_from": "the Materials Project"}, {"formula": "SrS", "space_group": "Fm-3m", "share_of_atoms": 0.111, "formation_energy_eV_per_atom": -2.464, "structure_is_from": "the Materials Project"}], "energy_above_that_mixture_meV_per_atom": 99}, "structure": {"cell": {"a": 8.255, "b": 4.039, "c": 8.995, "beta": 104.04}, "sites": [["Ag", "2e", 0.0967, 0.25, 0.0898], ["Sr", "2e", 0.2009, 0.25, 0.7484], ["Sb", "2e", 0.6777, 0.25, 0.6469], ["S", "2e", 0.1076, 0.25, 0.384], ["S", "2e", 0.5664, 0.25, 0.3549], ["S", "2e", 0.7541, 0.25, 1.0007]], "relaxed_in": "r²SCAN", "before_relaxation": {"source": "a calculated one from the Alexandria database", "space_group": "P2_1/m", "cell": {"a": 8.305, "b": 4.055, "c": 8.989, "beta": 103.58}, "sites": [["Ag", "2e", 0.0974, 0.25, 0.092], ["Sr", "2e", 0.1959, 0.25, 0.7462], ["Sb", "2e", 0.6744, 0.25, 0.6508], ["S", "2e", 0.1087, 0.25, 0.3843], ["S", "2e", 0.5666, 0.25, 0.3531], ["S", "2e", 0.7537, 0.25, 0.9993]]}}, "notes_on_the_results": {"notes": ["Through its 4 S, Ag shares edges with 2 Ag, 3 Sr and 2 Sb, and corners with 2 Ag (Ag–S–Ag 102°), 3 Sr and 1 Sb. Through its 7 S, Sr shares faces with 2 Sr, edges with 3 Ag, 2 Sr and 4 Sb, and corners with 3 Ag and 6 Sb. Through its 6 S, Sb shares edges with 2 Ag, 4 Sr and 4 Sb, and corners with 1 Ag and 6 Sr.", "The formation energy is relative to fcc Ag, fcc Sr (ferromagnetic in r²SCAN, unlike the real metal; the moments lower that metal by about 8 meV per Sr atom), rhombohedral Sb and orthorhombic S₈.", "No moments survive from a start with parallel spins.", "The band gap is indirect, from the zone-boundary point k = (0, 0, 0.5) to the zone-boundary point k = (0.5, 0, −0.5). The least direct gap lies at the zone-boundary point k = (0.5, 0, −0.5). Here k is in the reciprocal axes of the conventional cell."]}, "run_times": {"relaxation_and_ground_state": ["The learned potential PET-MAD, first guess at the structure, which DFT may not use (12 atoms): 18 s on 4 vCPUs (AMD EPYC).", "r²SCAN single point, 3 runs (12 atoms): from 7 s (24 k-points) to 19 s (36 k-points, spin-polarised) on 4 vCPUs (AMD EPYC), summing to 44 s.", "r²SCAN relaxation (12 atoms, 36 k-points, 8 steps): 26 s on 4 vCPUs (AMD EPYC).", "r²SCAN single point with band energies (12 atoms, 36 k-points, bands at 94 k-points): 11 s on 16 vCPUs (AMD EPYC).", "r²SCAN single point with band energies (12 atoms, 36 k-points, bands at 33 k-points): 16 s on 4 vCPUs (AMD EPYC).", "r²SCAN+SOC single point with band energies (12 atoms, 24 k-points, bands at 14 k-points): 12 s on 16 vCPUs (AMD EPYC).", "Together these used 13 vCPU-minutes."]}}